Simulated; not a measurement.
{"formula": "CoAl4B2O10", "space_group": "P2_1/c", "property": "band gap and magnetic moments under pressure", "method": {"name": "r²SCAN+U (U = 2.3 eV on Co), from cells of slightly less and more volume with the shape and atoms relaxed, at 0 K", "program": "dft", "known_error": "In our tests of r²SCAN on nine mostly stiff crystals without moments, the gap's dE/d ln V was on average 1.0 eV from the measured one and its dE/dP 7 meV per GPa, though a soft crystal's error per GPa can be many times that, and those tests say nothing of a magnet's slopes."}, "notes": ["The remaining notes are on the crystal's structure and ground state.", "The measured crystal that matches it was made under high pressure, and may be only metastable at normal pressure.", "In our tests on oxides, the gap in r²SCAN with a U missed measured ones by 0.5 eV on average, and was about as often too wide as too narrow.", "r²SCAN+U can choose the wrong magnetic order, or give one to a crystal that really has none."], "caution": "Some of these results are doubtful; see the notes after them.", "values": {"gap_slope_with_pressure_meV_per_GPa": -7.1, "gap_slope_with_log_volume_eV": 1.64, "least_direct_gap_slope_with_log_volume_eV": 0.99, "log_moment_slope_with_log_volume": 0.0, "hydrostatic_bulk_modulus_GPa": 232}, "structure": {"cell": {"a": 7.196, "b": 4.361, "c": 9.524, "beta": 108.32}, "sites": [["Co", "2a", 0, 0, 0], ["Al", "4e", 0.2036, 0.0206, 0.3319], ["Al", "4e", 0.425, 0.0048, 0.1087], ["B", "4e", 0.2093, 0.5706, 0.1492], ["O", "4e", 0.0412, 0.7078, 0.1852], ["O", "4e", 0.2127, 0.6985, 0.0046], ["O", "4e", 0.2192, 0.241, 0.156], ["O", "4e", 0.3799, 0.7424, 0.2575], ["O", "4e", 0.3869, 0.215, 0.9386]], "relaxed_in": "r²SCAN+U (U = 2.3 eV on Co)", "starting_structure": "a measured one from the Crystallography Open Database"}, "ground_state": {"method": "r²SCAN+U", "program": "dft", "energy_above_hull_meV_per_atom": 14, "band_gap_eV": 3.52, "magnetic_order": "ferromagnetic", "kind_of_order_is_decided_in_this_method": false}, "notes_on_the_results": {"notes": ["With 2% less and more volume (steps of 0.02 in ln V), and the shape and atoms relaxed, in the same magnetic order, the pressure changes by +4.85 and −4.45 GPa, which is a bulk modulus of 232 GPa. Each 1% of volume changes a by 0.35%, b by 0.31% and c by 0.33%, and the angles too.", "The r²SCAN+U gap changes by −35 meV when squeezed and by +31 meV when stretched, so dE/d ln V is 1.64 eV and dE/dP is −7.1 meV per GPa.", "The least direct gap changes by −20 meV when squeezed and by +19 meV when stretched, so its dE/d ln V is 0.99 eV and its dE/dP is −4.3 meV per GPa.", "The integral of the spin density's size, which is 0.18 μB per atom, changes by +0.01% when squeezed and by −0.01% when stretched, so d ln m/d ln V is 0.00. The net moment doesn't change.", "A slope of under 1 eV in the volume is within the method's error, so even its sign is unsure.", "The remaining notes are on the crystal's structure and ground state.", "The magnetic order is undecided, since the lowest states are too close to rank with confidence.", "The gap depends on the order: in r²SCAN+U and on the same k-points, another state, with opposed spins and no net moment, has a gap that is 0.09 eV wider."]}, "run_times": {"this_property": ["r²SCAN+U relaxation in a fixed cell, 7 runs (34 atoms, 144 k-points, spin-polarised): from 33 s (1 step) to 72 s (4 steps) on 16 vCPUs (AMD EPYC), summing to 6.8 min.", "r²SCAN+U single point with band energies, 3 runs (34 atoms, 144 k-points, bands at 50 k-points, spin-polarised): 32 to 43 s each on 16 vCPUs (AMD EPYC), summing to 1.8 min.", "Together these used 2.3 vCPU-hours."]}}